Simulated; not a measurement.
{"material": "amorphous Sb₂₄Se₂₈Te₂₈S₂₀", "nominal_atomic_percent": {"S": 20.0, "Sb": 24.0, "Se": 28.0, "Te": 28.0}, "how_its_cells_were_made": "A learned potential (a NEP) cooled 6 melts of about 100 atoms (starting temperature 1200 K) at 0.7 K/ps, under 0.3 GPa, and another, PET-MAD, annealed them. VASP, in r²SCAN+rVV10 without spin, then relaxed each glass's atoms and volume at 0 K. The melts were cooled under a load, which was chosen to bring six trial glasses near their measured densities. So fast a quench leaves more disorder than a real glass has, and the composition may really crystallise or unmix.", "cell": "Number 2 of 6. One cell's values scatter about the glass's.", "atoms_in_the_cell": {"S": 20, "Sb": 24, "Se": 28, "Te": 28}, "structure": {"method": "A learned potential's quench, last relaxed in r²SCAN+rVV10 by our DFT code.", "cubic_cell_side_angstrom": 14.642, "positions_angstrom": {"S": [[11.16, 12.91, 12.37], [7.83, 5.95, 9.0], [2.31, 0.58, 4.94], [10.26, 11.3, 9.33], [5.41, 5.63, 6.05], [14.61, 9.81, 4.93], [11.03, 13.38, 6.48], [11.57, 11.69, 3.53], [2.28, 2.19, 10.86], [3.78, 8.1, 4.15], [5.62, 8.62, 12.64], [9.72, 2.74, 2.12], [0.88, 0.15, 8.41], [0.79, 2.41, 2.38], [9.23, 14.33, 3.45], [11.22, 7.28, 13.5], [0.34, 6.97, 9.66], [11.15, 9.5, 5.97], [7.56, 3.0, 6.98], [2.39, 10.42, 14.05]], "Sb": [[3.88, 7.48, 6.63], [1.1, 14.58, 2.91], [7.49, 13.84, 0.52], [9.59, 12.27, 4.83], [7.68, 8.82, 14.03], [13.34, 8.46, 6.58], [12.43, 12.07, 10.4], [0.07, 1.07, 10.52], [13.05, 2.5, 3.65], [4.57, 10.94, 4.37], [3.32, 0.89, 9.03], [9.59, 8.4, 7.45], [9.46, 4.41, 7.83], [9.37, 6.56, 10.93], [2.1, 3.02, 4.54], [5.44, 4.42, 8.19], [0.0, 11.77, 6.45], [1.66, 5.08, 8.69], [13.52, 7.55, 14.33], [3.83, 8.38, 14.31], [9.52, 13.42, 8.42], [11.08, 10.64, 13.32], [10.32, 5.02, 14.02], [11.41, 13.32, 1.73]], "Se": [[13.33, 3.26, 9.21], [11.09, 2.61, 5.88], [8.89, 0.72, 13.59], [13.32, 14.57, 4.02], [14.33, 3.34, 5.73], [1.62, 6.19, 6.33], [3.91, 6.17, 9.48], [14.02, 5.78, 11.24], [0.62, 13.25, 11.93], [9.27, 11.93, 0.77], [11.11, 0.62, 9.46], [14.23, 10.13, 8.4], [7.93, 6.16, 13.87], [10.2, 4.17, 11.56], [8.63, 3.23, 3.91], [12.79, 9.78, 11.52], [4.35, 0.88, 1.39], [13.75, 3.78, 14.09], [3.49, 2.8, 7.21], [8.89, 9.8, 11.98], [6.55, 11.39, 7.46], [5.95, 13.13, 3.63], [9.26, 6.2, 5.83], [5.64, 10.29, 2.0], [2.19, 11.61, 3.06], [2.18, 7.72, 12.39], [2.6, 11.99, 6.85], [9.93, 6.43, 2.34]], "Te": [[11.48, 6.03, 4.31], [2.27, 5.32, 1.54], [6.48, 13.36, 10.71], [2.49, 12.1, 9.41], [13.7, 5.8, 1.91], [5.54, 3.15, 12.77], [9.71, 8.98, 2.19], [12.73, 1.47, 7.51], [1.65, 7.6, 3.07], [3.33, 1.88, 13.96], [11.48, 6.9, 9.03], [6.91, 9.42, 5.68], [13.6, 11.73, 0.69], [6.97, 8.23, 2.78], [3.14, 12.24, 0.77], [3.63, 9.71, 9.98], [5.06, 5.05, 1.45], [6.4, 10.32, 9.75], [5.11, 2.78, 3.08], [12.74, 1.59, 13.35], [5.65, 0.39, 5.28], [0.17, 14.49, 14.08], [12.93, 9.24, 1.86], [1.36, 5.31, 12.88], [6.11, 1.7, 10.51], [7.95, 2.68, 0.24], [8.5, 1.07, 5.46], [5.68, 12.69, 13.23]]}}, "density": {"method": "The volume that VASP's r²SCAN+rVV10 gave after the learned potential's quench.", "known_error": "It was about 4% under the measured density in 32 chalcogenide glasses and films.", "g_per_cm3": 4.94}, "thermal_conductivity": {"method": "Calculated by the harmonic theory of Allen and Feldman, in r²SCAN+rVV10 without spin, by our plane-wave PAW DFT code. That relaxed the cell's atoms again at its volume, to 0.003 eV/Å, and found its force constants by perturbation theory, at 300 eV and Γ. They were interpolated to 4×4×4 wavevectors. The long-ranged forces of the Born charges are left out in this cell, where the filled and empty levels at that k-point, which may be a defect's, lie within 0.5 eV, and the levels there are smeared by 0.05 eV. A mode's diffusivity sums its couplings to the others by the heat flux, and we gave that sum's delta function a Gaussian's standard deviation of 0.33 meV, which is four spacings of the lower half of the modes. The modes have Bose–Einstein statistics, and the structure is frozen at every temperature. Anharmonicity, the long free paths of sound waves, any electrons' heat and a film's interfaces are left out.", "known_error": "It usually reads low, and it failed its check on changes. For about 35 chalcogenide glasses and films at room temperature, it gave a median of about 0.75 of the measured value, and 0.6 to 1.15 for eight in ten. Most bulk selenides read about 0.7, as did Ge₂Sb₂Te₅, the best-measured film, while one laboratory's films and two Te-rich glasses mostly read high. It followed the changes among bulk Ge–Ga–Se glasses, but among like tellurides it did worse than assuming none. Other temperatures are unchecked, and many such glasses soften or crystallise below 600 K.", "at_300_k_w_per_m_k": 0.136, "along_x_y_and_z_at_300_k_w_per_m_k": [0.134, 0.131, 0.142], "by_temperature_w_per_m_k": {"100 K": 0.126, "150 K": 0.132, "200 K": 0.134, "250 K": 0.135, "300 K": 0.136, "400 K": 0.136, "500 K": 0.137, "600 K": 0.137}}, "run_times": ["r²SCAN+rVV10 relaxation, perturbation theory and Allen–Feldman sums in our DFT code (100 atoms): 1,040 s on 16 vCPUs (AMD EPYC)."]}